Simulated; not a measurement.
{"formula": "W7Mo5", "space_group": "C2/m", "property": "plasma frequency and Fermi velocity", "method": {"name": "r²SCAN", "program": "The DFT code and BoltzTraP2 26.3.1", "known_error": "In our tests on 28 metals, its plasma frequencies missed the measured ones by 13% in the median and were mostly too high, most of all in the magnets Fe and FeSn, at 1.7 and 2.6 times the measured."}, "notes": ["BoltzTraP2 interpolated the bands from 6598 irreducible k-points. The sums over the Fermi surface are at 300 K, without spin–orbit coupling. The plasma frequency is Drude's, unscreened. All electrons are taken to have one mean free path λ, which isn't calculated. Correlations that make electrons heavier are left out."], "values": {"plasma_frequency_eV": 7.04, "rms_fermi_velocity_1e5_m_per_s": 8.24, "resistivity_times_mean_free_path_1e-16_ohm_m2": 8.8, "lowest_plasma_frequency_eV": 6.92, "highest_plasma_frequency_eV": 7.11, "resistivity_times_mean_free_path_along_best_axis_1e-16_ohm_m2": 8.57, "resistivity_times_mean_free_path_along_worst_axis_1e-16_ohm_m2": 9.29}, "structure": {"cell": {"a": 13.415, "b": 3.161, "c": 8.941, "beta": 90.02}, "sites": [["W", "2a", 0, 0, 0], ["W", "4i", 0.1667, 0, 0.2496], ["W", "4i", 0.3333, 0, 0.4996], ["W", "4i", 0.4999, 0, 0.2503], ["Mo", "2c", 0, 0, 0.5], ["Mo", "4i", 0.1666, 0, 0.7502], ["Mo", "4i", 0.3333, 0, 1.0001]], "relaxed_in": "r²SCAN", "starting_structure": "a calculated one from the Alexandria database"}, "ground_state": {"method": "r²SCAN", "program": "dft", "energy_above_hull_meV_per_atom": 6, "magnetic_order": "none"}, "notes_on_the_results": {"notes": ["The plasma frequency is 7.11 eV along b, 7.09 at 8° from the normal to the bc plane and 6.92 at 8° from c, with a root mean square of 7.04. On their own k-mesh, these sums have 0.44 states per eV and atom at the Fermi level.", "The resistivity times λ is 8.57 × 10⁻¹⁶ Ω m² along b, 8.58 at 4° from the normal to the bc plane and 9.29 at 4° from c, with a harmonic mean of 8.80."]}, "run_times": {"this_property": ["r²SCAN single point with band energies, 17 runs (12 atoms, 270 k-points): from 15 s (bands at 124 k-points) to 40 s (bands at 942 k-points) on 16 vCPUs (AMD EPYC), summing to 8.1 min.", "BoltzTraP2, band interpolation and Boltzmann transport, 4 runs (12 atoms): from 16 s (14 bands, 774 irreducible k-points) to 50 s (14 bands, 2,321 irreducible k-points) on 4 vCPUs (AMD EPYC), summing to 2.0 min.", "BoltzTraP2, band interpolation and Boltzmann transport (12 atoms, 14 bands, 6,598 irreducible k-points): 2.0 min on 32 vCPUs (Intel Xeon).", "Together these used 3.3 vCPU-hours."]}}